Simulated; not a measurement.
{"formula": "CsCdBr3", "space_group": "P6_3/mmc", "property": "point defect", "of": {"defect": "interstitial Br"}, "method": {"name": "r²SCAN+rVV10 supercell at one k-point, searched from several starting structures in PBEsol, corrected for its size, and set against HSE06's band edges", "program": "VASP 6.6.1, with our DFT code for the band edges and the permittivity, and pydefect 0.10.1 for the correction"}, "notes": ["Charges from +1 to −1 were calculated, in a supercell of 50 atoms whose images lie 10.1 Å apart. There, at one mean-value k-point, away from Γ, VASP relaxed nine defect structures with PBEsol, and then, with r²SCAN+rVV10, the best at each charge that the defect held. A relaxation stops, often at its first step in the second functional, once it is predicted to gain under 4 meV more in the first or 8 meV in the second, and that gain is counted. One that runs out of steps may have up to 50 meV left. The size correction (after Kumagai and Oba) uses a static permittivity of 6.8 to 10.9 by axis.", "Br₂ is taken as no richer than at 1000 K and 1 bar, and all else is at 0 K.", "The remaining notes are on the crystal's structure and ground state.", "The gap of a halide in r²SCAN+rVV10 is typically 25 to 35% too narrow, by our tests."], "caution": "Some of these results are doubtful; see the notes after them.", "structure": {"cell": {"a": 7.637, "c": 6.656}, "sites": [["Cs", "2c", "1/3", "2/3", 0.25], ["Cd", "2a", 0, 0, 0], ["Br", "6h", 0.8321, 0.6642, 0.25]], "relaxed_in": "r²SCAN+rVV10", "starting_structure": "a measured one from the Crystallography Open Database"}, "values": {"host_band_gap_eV": 4.12, "stable_charges": [1, 0, -1], "transition_levels": [{"charges": "+1/0", "above_valence_band_eV": 1.29, "below_conduction_band_eV": 2.83}, {"charges": "0/-1", "above_valence_band_eV": 1.83, "below_conduction_band_eV": 2.29}], "formation_energy_with_fermi_level_at_valence_band_top_eV": {"+1": 1.09, "0": 2.37, "-1": 4.2}, "formation_energy_with_fermi_level_in_mid_gap_eV": 2.14, "growth_for_these_energies": {"favours_the_defect": "most", "chemical_potentials_from_elements_at_0_K_eV": {"Br": -1.08}, "in_equilibrium_with": ["Br₂ gas at 1000 K and 1 bar"]}, "opposite_growth": {"chemical_potentials_from_elements_at_0_K_eV": {"Br": -1.68}, "in_equilibrium_with": ["elemental Cd", "solid CsBr from the Materials Project"], "adds_to_formation_energy_eV": 0.6}, "unpaired_electrons": {"+1": 0, "0": 1, "-1": 0}, "capture_of_a_carrier": {"charge_before": 0, "captures": "electron", "zero_phonon_line_eV": 2.29, "relaxation_energy_eV": 1.04, "mean_phonon_energy_meV": 17, "huang_rhys_factor": null, "classical_barrier_to_nonradiative_capture_eV": 0.38, "emission_peak_if_radiative_eV": 1.26, "emission_width_at_300_K_eV": 0.55}}, "ground_state": {"method": "r²SCAN+rVV10", "program": "our DFT code", "energy_above_hull_meV_per_atom": 0, "magnetic_order": "none"}, "notes_on_the_results": {"notes": ["Aligned by the mean electrostatic potential, HSE06's valence-band top lies 0.41 eV below r²SCAN+rVV10's, and its conduction-band bottom 0.19 eV above r²SCAN+rVV10's, whose gap is 3.51 eV with the supercell's settings. Unless it is said below, a deep level stays put while those edges move, so its depth changes by that edge's shift.", "At a charge of −1, it has 2 Cd at 2.68 to 2.82 Å and 2 Cs at 3.35 Å, and one Cd atom has moved 1.3 Å towards it. At a charge of 0, with one unpaired electron and 78% of the atoms' spin on two Br, it has 1 Cd at 2.67 Å, 2 Br at 2.86 to 3.09 Å and 2 Cs at 3.47 Å, and one Br atom has moved 1.1 Å away from it. At a charge of +1, it has 2 Br at 2.51 Å.", "From its element at 0 K, whatever else that would form, it costs 1.08 eV less.", "At a charge of 0 the defect can capture an electron from the conduction-band bottom, which frees 2.29 eV. The atoms then move, by 26.8 amu^½ Å in mass-weighted distance, and give 1.04 eV to phonons, so the emission peaks at 1.26 eV. Of that relaxation, 0.33 eV is the correction for the cell's size, mostly for the ions' polarisation beyond it. The motion and its forces are only those within the cell. By the forces that set off that motion, the phonons' mean energy is 17 meV, and so the Huang–Rhys factor is 60. That makes the band 0.32 eV wide at half its height in the cold, and 0.55 eV at 300 K. The two states' parabolas cross 0.38 eV up, which is the classical barrier to capture without light. Any error in HSE06's gap passes into these energies. Stiff modes rule the phonons' mean energy, and far softer ones the atoms' motion, so that Huang–Rhys factor can't be trusted. The electron is taken from its band's edge, though by this method it first traps itself in this crystal, by 0.41 eV, which would lower the zero-phonon line by as much. In our tests in GaN, this method's emission peaks were 0.15 to 0.9 eV too low.", "Each charge's spin was chosen at a k-point that splits degenerate levels, and in PBEsol unless another came close there, so a higher one may be the true one. Only its likeliest places were calculated, so a lower one may have been missed. Only the nearest neighbours are listed, so longer bonds may be left out. HSE06 often makes so wide a gap too narrow, by a few tenths of an eV or, in the widest, by over 2 eV, so levels may lie further from one edge or both than is given, and one just inside the true gap may be missed. The edges' error also passes into the formation energies of charged states, and of those with a shallow or localised carrier.", "The remaining notes are on the crystal's structure and ground state.", "The crystal's relaxation began in space group P6_3mc with 10 atoms in the primitive cell, and ended within 0.03 Å of the higher symmetry of space group P6_3/mmc."], "on_the_method": {"known_error": "This sort of defect wasn't checked systematically, but donors' levels deeper than 0.1 eV were 0.4 eV from measured ones on average, and anion vacancies' 0.6 eV; formation energies were 0.5 eV off for Schottky and Frenkel pairs, nearly all in halides, and a like calculation of neutral oxygen vacancies was 0.8 eV off."}}, "run_times": {"this_property": ["Our DFT code, r²SCAN single point, 2 runs (10 atoms): 8 s (36 k-points) and 14 s (150 k-points) on 4 vCPUs (AMD EPYC).", "Our DFT code, r²SCAN single point with band energies, 2 runs (10 atoms, 36 k-points): 10 s (bands at 8 k-points) and 17 s (bands at 40 k-points) on 4 vCPUs (AMD EPYC).", "Our DFT code, HSE06 single point with band energies (10 atoms, 3×3×3 k-mesh, bands at 1 k-point): 64 s on 16 vCPUs (Intel Xeon).", "Our DFT code, r²SCAN single point with band energies (10 atoms, 80 k-points, bands at 4 k-points): 14 s on 4 vCPUs (Intel Xeon 6975P-C).", "Our DFT code, r²SCAN DFPT Γ-point phonons, permittivity and Born charges with their ground state (10 atoms, 36 k-points, further k-points of its own for the field's response): 2.8 min on 4 vCPUs (Intel Xeon Platinum 8175M).", "pydefect, finite-size charge corrections, 11 runs: 2 to 4 s each on 4 vCPUs (AMD EPYC), summing to 27 s.", "Its runs, timed or not, include those on the perfect crystal, and any on an element, but not those behind its hull of competing phases."]}}